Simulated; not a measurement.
{"formula": "Rh12IrPt3", "space_group": "P4/mmm", "property": "orbital make-up of the electronic states", "method": {"name": "r²SCAN, with Löwdin's projections of the states", "program": "our DFT code", "known_error": "In our tests on 61 crystals, our DFT code and VASP agreed within 0.05 eV on a centre and 1 point on a share nine times in ten, but another choice of orbitals often changes a share by 10 to 60% of itself, and typically moves a centre by 0.1 eV, or by 0.3 for an early metal's d and 0.7 for a metal's p."}, "notes": ["Our DFT code projects the states on free atoms' orbitals, made orthogonal by Löwdin's method, and our own script averages over energy, so counts and shares are approximate.", "A shell's centre is the mean energy of the middle 80% of its filled states, over all its element's atoms, and its marks are the means around their 10% and 90% points. Its count includes its share of the bonds, so a formally empty shell has one too.", "Energies are from the Fermi level, and states are counted down to −12 eV. A shell may have gaps between its marks, so its centre is a mean and needn't be a level. Weight in a distant band can pull a mark far out, and the centre too.", "Densities of states are of both spins, and are converged to about 5%, except beside narrow peaks and in dips. Those at the Fermi level are averaged over about 0.1 eV, so beside a steep edge they take in its tail.", "The rest of the states lies in shells that aren't named, such as most elements' outer s, or in no orbital, as between the atoms. Most metals' empty p shells aren't projected on, so their neighbours' counts and shares take in part of that weight.", "These states are calculated without spin–orbit coupling, which would split Ir 5d and Pt 5d."], "values": {"filled_shells": {"Rh 4d": {"electrons_per_atom": 8.1, "centre_eV": -3.07, "lower_mark_eV": -5.8, "upper_mark_eV": -0.7}, "Ir 5d": {"electrons_per_atom": 7.8, "centre_eV": -3.72, "lower_mark_eV": -6.0, "upper_mark_eV": -0.9}, "Pt 5d": {"electrons_per_atom": 8.8, "centre_eV": -4.06, "lower_mark_eV": -6.0, "upper_mark_eV": -1.2}}, "states_at_the_fermi_level_per_eV_per_atom": 1.35, "mean_states_per_eV_per_atom_in_ranges_from_the_fermi_level": {"−1.5 to 0 eV": 1.22, "−0.3 to 0 eV": 1.21, "0 to 0.3 eV": 1.55, "0 to 1.5 eV": 0.98}, "shares_at_the_fermi_level_percent": {"Rh 4d": 77, "Pt 5d": 14, "Ir 5d": 5, "the rest": 4}, "states_at_the_fermi_level_per_eV_per_atom_of_its_element": {"Rh 4d": 1.38, "Ir 5d": 1.04, "Pt 5d": 1.03}}, "structure": {"cell": {"a": 3.828, "c": 15.325}, "sites": [["Rh", "1a", 0, 0, 0], ["Rh", "1b", 0, 0, 0.5], ["Rh", "2g", 0, 0, 0.2488], ["Rh", "4i", 0, 0.5, 0.1223], ["Rh", "4i", 0, 0.5, 0.375], ["Ir", "1c", 0.5, 0.5, 0], ["Pt", "1d", 0.5, 0.5, 0.5], ["Pt", "2h", 0.5, 0.5, 0.2499]], "relaxed_in": "r²SCAN", "starting_structure": "a calculated one from the Alexandria database"}, "ground_state": {"method": "r²SCAN", "program": "our DFT code", "energy_above_hull_meV_per_atom": 3, "magnetic_order": "none"}, "notes_on_the_results": {"notes": ["Within 1.5 eV of the Fermi level the density of states, per eV and atom and averaged over about 0.1 eV, is highest (1.84) at +0.40 eV. Within 1.5 eV of the Fermi level it is lowest (0.22) at the upper end of that range."]}, "run_times": {"this_property": ["Our DFT code, r²SCAN single point with density of states (16 atoms, 243 k-points, 1,445-point k-mesh for the density of states): 26 s on 16 vCPUs (AMD EPYC)."]}}